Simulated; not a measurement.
{"formula": "La2Pt3Ga4Sn", "space_group": "P-4m2", "property": "orbital make-up of the electronic states", "method": {"name": "r²SCAN, with Löwdin's projections of the states", "program": "our DFT code", "known_error": "In our tests on 61 crystals, our DFT code and VASP agreed within 0.05 eV on a centre and 1 point on a share nine times in ten, but another choice of orbitals often changes a share by 10 to 60% of itself, and typically moves a centre by 0.1 eV, or by 0.3 for an early metal's d and 0.7 for a metal's p."}, "notes": ["Our DFT code projects the states on free atoms' orbitals, made orthogonal by Löwdin's method, and our own script averages over energy, so counts and shares are approximate.", "A shell's centre is the mean energy of the middle 80% of its filled states, over all its element's atoms, and its marks are the means around their 10% and 90% points. Its count includes its share of the bonds, so a formally empty shell has one too.", "Energies are from the Fermi level, and states are counted down to −12 eV, or −17 for La 5d, Ga 4s, Ga 4p, Sn 5s and Sn 5p. A shell may have gaps between its marks, so its centre is a mean and needn't be a level. Weight in a distant band can pull a mark far out, and the centre too.", "Densities of states are of both spins, and are converged to about 5%, except beside narrow peaks and in dips. Those at the Fermi level are averaged over about 0.1 eV, so beside a steep edge they take in its tail.", "The rest of the states lies in shells that aren't named, such as most elements' outer s, or in no orbital, as between the atoms. Most metals' empty p shells aren't projected on, so their neighbours' counts and shares take in part of that weight.", "The d shell of La is wide enough to take in part of the neighbours' states, so its weight in the filled states and at the Fermi level can be too high.", "The f shell of La is empty in the free atom, so its count is mixed in from other states, and its weight in the filled states and at the Fermi level depends much on the projection.", "These states are calculated without spin–orbit coupling, which would split Pt 5d and Sn 5p."], "values": {"filled_shells": {"La 5d": {"electrons_per_atom": 2.1, "centre_eV": -2.54, "lower_mark_eV": -7.1, "upper_mark_eV": -0.2}, "La 4f": {"electrons_per_atom": 0.2, "centre_eV": -1.87, "lower_mark_eV": -4.9, "upper_mark_eV": -0.2}, "Pt 5d": {"electrons_per_atom": 9.0, "centre_eV": -3.43, "lower_mark_eV": -5.0, "upper_mark_eV": -1.8}, "Ga 4s": {"electrons_per_atom": 1.1, "centre_eV": -6.7, "lower_mark_eV": -9.3, "upper_mark_eV": -1.7}, "Ga 4p": {"electrons_per_atom": 2.1, "centre_eV": -3.17, "lower_mark_eV": -7.2, "upper_mark_eV": -0.4}, "Sn 5s": {"electrons_per_atom": 1.2, "centre_eV": -8.0, "lower_mark_eV": -10.3, "upper_mark_eV": -2.5}, "Sn 5p": {"electrons_per_atom": 2.6, "centre_eV": -3.82, "lower_mark_eV": -7.7, "upper_mark_eV": -0.9}}, "states_at_the_fermi_level_per_eV_per_atom": 0.5, "mean_states_per_eV_per_atom_in_ranges_from_the_fermi_level": {"−1.5 to 0 eV": 0.52, "−0.3 to 0 eV": 0.57, "0 to 0.3 eV": 0.43, "0 to 1.5 eV": 0.35}, "shares_at_the_fermi_level_percent": {"Ga 4p": 33, "La 5d": 32, "Pt 5d": 15, "Sn 5p": 5, "Ga 4s": 4, "La 4f": 3, "Sn 5s": 1, "the rest": 7}, "states_at_the_fermi_level_per_eV_per_atom_of_its_element": {"La 5d": 0.8, "La 4f": 0.087, "Pt 5d": 0.24, "Ga 4s": 0.046, "Ga 4p": 0.41, "Sn 5s": 0.048, "Sn 5p": 0.24}}, "structure": {"cell": {"a": 4.368, "c": 10.673}, "sites": [["La", "2g", 0, 0.5, 0.2617], ["Pt", "1a", 0, 0, 0], ["Pt", "2g", 0, 0.5, 0.622], ["Ga", "1c", 0.5, 0.5, 0.5], ["Ga", "1d", 0, 0, 0.5], ["Ga", "2g", 0, 0.5, 0.8518], ["Sn", "1b", 0.5, 0.5, 0]], "relaxed_in": "r²SCAN", "starting_structure": "a calculated one from the Alexandria database"}, "ground_state": {"method": "r²SCAN", "program": "our DFT code", "energy_above_hull_meV_per_atom": 38, "magnetic_order": "none"}, "notes_on_the_results": {"notes": ["Within 1.5 eV of the Fermi level the density of states, per eV and atom and averaged over about 0.1 eV, is highest (0.65) at −0.35 eV. Within 1.5 eV of the Fermi level it is lowest (0.27) at +1.10 eV."]}, "run_times": {"this_property": ["Our DFT code, r²SCAN single point with density of states (10 atoms, 256 k-points, 1,350-point k-mesh for the density of states): 35 s on 16 vCPUs (AMD EPYC)."]}}